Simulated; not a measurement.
{"formula": "MnP4O12", "space_group": "Pbcn", "property": "effective masses", "method": {"name": "r²SCAN+U without spin–orbit coupling or phonons, as the bare bands' conductivity masses, averaged over each edge's carriers at 300 K", "program": "The DFT code and BoltzTraP2 26.3.1"}, "notes": ["A carrier's mass is the harmonic mean over directions.", "The distance to the next band is the least at one k-point, among the states within 0.1 eV of the edge.", "A density-of-states mass is that of one band with both spins which would hold as many carriers.", "The moments are held in their order, which a real crystal may have lost at 300 K. Another order, even of nearly the same energy, can halve or double a heavy mass.", "Values are capped at 50 mₑ. A heavier mass is only rough, and the interpolation's noise can make it far too light.", "These masses can depend strongly on the U, and with the same U two codes differed by a quarter in one of our tests. Real carriers in such a crystal may hop as small polarons, which are left out.", "Coordinates of k are in the reciprocal axes of the conventional cell.", "The remaining notes are on the crystal's structure and ground state.", "In our tests on oxides, the gap in r²SCAN with a U missed measured ones by 0.5 eV on average, and was about as often too wide as too narrow.", "r²SCAN+U can choose the wrong magnetic order, or give one to a crystal that really has none."], "caution": "Some of these results are doubtful; see the notes after them.", "values": {"electron_mass_mₑ": 13, "electron_masses_by_direction_mₑ": {"along a": 7.8, "along c": 16, "along b": 29}, "electron_density_of_states_mass_mₑ": 12, "effective_density_of_conduction_states_at_300_K_per_cm3": 1e+21, "conduction_bottom_at": "zone-boundary point k = (0.5, 0.5, 0)", "distance_to_the_next_conduction_band_of_its_spin_eV": 0.0, "distance_to_the_conduction_bottom_of_the_other_spin_eV": 0.94, "hole_mass_mₑ": 28, "hole_masses_by_direction_mₑ": {"along a": 21, "along c": 21, "along b": "over 50"}, "hole_density_of_states_mass_mₑ": 16, "effective_density_of_valence_states_at_300_K_per_cm3": 1.6e+21, "valence_top_at": "near k = (0, 0, 0.37)", "distance_to_the_next_valence_band_of_its_spin_eV": 0.0, "distance_to_the_valence_top_of_the_other_spin_eV": 0.04}, "structure": {"cell": {"a": 12.614, "b": 8.231, "c": 8.729}, "sites": [["Mn", "4c", 0, 0.1421, 0.25], ["P", "8d", 0.1461, 0.3143, 0.0031], ["P", "8d", 0.1493, 0.0415, 0.5162], ["O", "8d", 0.0622, 0.2991, 0.1271], ["O", "8d", 0.0625, 0.0291, 0.6348], ["O", "8d", 0.1257, 0.4091, 0.8663], ["O", "8d", 0.1211, 0.1442, 0.3788], ["O", "8d", 0.1846, 0.1316, 0.9623], ["O", "8d", 0.2485, 0.1219, 0.5933]], "relaxed_in": "r²SCAN+U (U = 1.7 eV on Mn)", "starting_structure": "a calculated one from the Materials Project"}, "ground_state": {"method": "r²SCAN+U", "program": "dft", "energy_above_hull_meV_per_atom": 32, "magnetic_order": "ferromagnetic", "kind_of_order_is_decided_in_this_method": false}, "notes_on_the_results": {"notes": ["The conduction band comes within 0.02 eV of its bottom at a point near k = (0, 0, 0.37) too.", "Two bands of one spin meet at the conduction bottom, to within 5 meV.", "Holes, whose edge lies at a point near k = (0, 0, 0.37): 21.1 mₑ along a, 21.1 along c and 72 along b, with a harmonic mean of 27.6. Their density-of-states mass, that of one band with both spins which would hold as many carriers as all their valleys do, is 15.8 mₑ. At the edge's own wavevector, the next band of its spin lies 0.02 eV lower. Among the states within 0.1 eV of the edge, that vertical distance falls to zero. The other spin's edge lies about 0.04 eV lower.", "A check of the slopes at some points suggests that the interpolation makes the electrons about 10% too heavy.", "The remaining notes are on the crystal's structure and ground state.", "The magnetic order is undecided, since the lowest states are too close to rank with confidence.", "The gap depends on the order: in r²SCAN+U and on the same k-points, another state, with opposed spins and no net moment, has a gap that is 0.06 eV wider."], "on_the_method": {"known_error": "We have no test on magnets or on bands as narrow as its electrons' and holes', whose masses depend strongly on the functional and the U, and whose real carriers often hop as small polarons."}}, "run_times": {"this_property": ["r²SCAN+U single point with band energies, 8 runs (68 atoms, 48 k-points, spin-polarised): from 43 s (bands at 2 k-points) to 8.6 min (bands at 160 k-points) on 16 vCPUs (Intel Xeon), summing to 41 min.", "BoltzTraP2, band interpolation and Boltzmann transport (68 atoms, 40 bands, 234 irreducible k-points): 8 s on 4 vCPUs (AMD EPYC).", "Together these used 11 vCPU-hours."]}}